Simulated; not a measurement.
{"formula": "Ca3PbBr8", "space_group": "P6_3mc", "property": "relaxed structure and formation energy", "method": {"name": "r²SCAN+rVV10", "program": "dft"}, "notes": ["A learned potential took the relaxation's first steps, and DFT finished it. No distortion of lower symmetry was looked for, except any that an order of spins or orbitals brings, so the crystal may be unstable against one.", "The values with spin–orbit coupling rest on a further run, with no atom moved. All the others leave it out. In our tests on four compounds of Pb, formation energies lay 0.12 eV per atom below measured enthalpies on average without the coupling, and 0.03 below with it.", "The hull is built from a list of measured and predicted phases of these elements, in the same method. Most of those were relaxed by a learned potential and then loosely by DFT, which in a few left the potential's cell as it was.", "Without spin–orbit coupling, which lowers free atoms of Tl, Pb, Bi and Po, the cohesive energy is too high.", "A label such as Br1 counts that element's sites, in the structure's order.", "The formation energy is relative to fcc Ca, fcc Pb and solid Br₂.", "Our list of phases has no other structure of this formula, so none was compared.", "Without spin–orbit coupling, the gap in r²SCAN+rVV10 of a halide of Tl or Pb is typically about 10% too narrow.", "With spin–orbit coupling a gap in r²SCAN+rVV10 is usually too narrow, so it needn't be nearer the real one than the gap without."], "structure": {"cell": {"a": 8.458, "c": 13.267}, "sites": [["Ca", "6c", 0.1672, 0.8328, 0], ["Pb", "2b", "1/3", "2/3", 0.265], ["Br", "2a", 0, 0, 0.1173], ["Br", "2b", "1/3", "2/3", 0.8803], ["Br", "6c", 0.1554, 0.8446, 0.3772], ["Br", "6c", 0.4945, 0.5055, 0.1226]], "relaxed_in": "r²SCAN+rVV10", "before_relaxation": {"source": "a calculated one from the Alexandria database", "space_group": "P6_3mc", "cell": {"a": 8.623, "c": 13.779}, "sites": [["Ca", "6c", 0.1674, 0.8326, 0], ["Pb", "2b", "1/3", "2/3", 0.2641], ["Br", "2a", 0, 0, 0.1109], ["Br", "2b", "1/3", "2/3", 0.8864], ["Br", "6c", 0.1588, 0.8412, 0.3841], ["Br", "6c", 0.4892, 0.5108, 0.1224]]}}, "values": {"formation_energy_eV_per_atom": -1.97, "energy_above_hull_meV_per_atom": 18, "cohesive_energy_eV_per_atom": 3.77, "band_gap_eV": 4.26, "gap_is_direct": false, "least_direct_gap_eV": 4.41, "density_g_per_cm3": 3.91, "volume_Å3_per_atom": 34.25, "magnetic_order": "none", "formation_energy_with_spin_orbit_eV_per_atom": -1.943, "band_gap_with_spin_orbit_eV": 3.49, "least_direct_gap_with_spin_orbit_eV": 3.63, "dimensions_of_bonding": 3, "is_polar": true, "nearest_neighbours_Å": {"Ca–Br": 2.87, "Pb–Br": 3.0}, "neighbours": {"Ca": "6 Br (2 at 2.87, 3 at 2.90 and 1 at 2.91 Å) [CaBr₆ octahedron, angles 85 to 94°]", "Pb": "6 Br (3 at 3.00 and 3 at 3.02 Å) [PbBr₆ octahedron, angles 85 to 98°]", "Br1": "3 Ca at 2.90 Å", "Br2": "3 Ca at 2.91 Å", "Br3": "2 Ca at 2.87 Å and 1 Pb at 3.00 Å", "Br4": "2 Ca at 2.90 Å and 1 Pb at 3.02 Å"}, "lowest_mixture_of_other_formulas": [{"formula": "CaBr2", "space_group": "R-3m", "share_of_atoms": 0.75, "formation_energy_eV_per_atom": -2.298, "structure_is_from": "Alexandria"}, {"formula": "PbBr2", "space_group": "Pnma", "share_of_atoms": 0.25, "formation_energy_eV_per_atom": -1.055, "structure_is_from": "the Materials Project"}], "energy_above_that_mixture_meV_per_atom": 18}, "notes_on_the_results": {"notes": ["Through its 6 Br, Ca shares edges with 4 Ca and 1 Pb, and corners with 2 Pb. Through its 6 Br, Pb shares edges with 3 Ca, and corners with 6 Ca.", "The CaBr₂ in the mixture lies 7 meV per atom below a measured form, which is in space group Pnnm (COD 4031227).", "The relaxed crystal is itself among the listed phases, one from Alexandria.", "No moments survive from a start with parallel spins.", "The band gap is indirect, from M to Γ. The least direct gap lies at M."], "on_the_method": {"known_error": "On compounds with a large volume per atom in our tests, it missed measured formation enthalpies by 0.06 eV per atom and volumes by 1.7% on average. Its competing phases and elements may have used any of our builds. Put on one zero, their energies agreed within 0.13 meV per atom in nine of ten, but about one magnetic run in fifty ended in another state."}}, "run_times": {"relaxation_and_ground_state": ["The learned potential PET-MAD, first guess at the structure, which DFT may not use (24 atoms): 12 s on 4 vCPUs (AMD EPYC).", "r²SCAN+rVV10 single point, 2 runs (24 atoms, 18 k-points): 21 s and 54 s (spin-polarised) on 4 vCPUs (Intel Xeon).", "r²SCAN+rVV10 single point (24 atoms, 75 k-points): 7 s on 16 vCPUs (AMD EPYC).", "r²SCAN+rVV10 relaxation (24 atoms, 18 k-points, 7 steps): 10 s on 16 vCPUs (AMD EPYC).", "r²SCAN+rVV10 single point with band energies, 3 runs (24 atoms, 18 k-points): from 9 s (bands at 14 k-points) to 20 s (bands at 27 k-points) on 16 vCPUs, summing to 41 s.", "r²SCAN+rVV10+SOC single point with band energies, 2 runs (24 atoms, 18 k-points): 16 s (with a search for the band edges over many further k-points) and 31 s (bands at 7 k-points) on 16 vCPUs.", "Together these used 34 vCPU-minutes."]}}